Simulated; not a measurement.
{"formula": "Zr3PtAl3Ge2", "space_group": "P-62m", "property": "optical response and colour of a metal", "method": {"name": "r²SCAN", "program": "dft", "known_error": "In our tests on 21 metals, its reflectance near 633 nm missed the measured one by 4 percentage points in the median, but by 19 to 28 in copper, TiN and AuAl₂, and in an earlier test by 38 in VN."}, "notes": ["The spectrum is that of independent particles, without local fields or spin–orbit coupling. The free electrons' damping isn't calculated, but taken as 0.1 eV. The transitions between bands are smeared by 0.1 eV, and their lifetimes, which would smooth peaks and dips, are left out.", "A reflectance is a flat surface's at normal incidence, and the colour is that of its mirror reflection in daylight. They and ε are means over polarisations. The film is free-standing and has that mean ε, and the sunlight is AM1.5G. The sphere is far smaller than the wavelength, and a value for a range is a mean over photon energy. The dip is the lowest clear local minimum from 390 to 750 nm, and its place is only rough.", "The lowest plasmon is taken as the first energy at which ε₁ rises through zero with an ε₂ under 2, or under 5 if that zero is sharp. The strongest peak of energy loss can lie far higher. Over 8 eV ε₁ often grazes zero, so the plasmon can be many eV wide, and another zero could have counted. Its energy hasn't been tested against measurement."], "structure": {"cell": {"a": 6.843, "c": 3.902}, "sites": [["Zr", "3f", 0.4053, 0, 0], ["Pt", "1a", 0, 0, 0], ["Al", "3g", 0.7565, 0, 0.5], ["Ge", "2d", "1/3", "2/3", 0.5]], "relaxed_in": "r²SCAN", "starting_structure": "a calculated one from the Alexandria database"}, "values": {"unscreened_plasma_energy_of_free_electrons_eV": 2.8, "least_unscreened_plasma_energy_over_polarisations_eV": 1.99, "polarisation_of_plasmon_and_onset": "across c", "lowest_plasmon_eV": 17.38, "interband_onset_eV": null, "reflectance_percent": {"450 nm": 46, "550 nm": 51, "633 nm": 56, "650 nm": 55}, "permittivity_at_633_nm": {"ε1": 4.2, "ε2": 26}, "dip_in_reflectance": {"wavelength_nm": 490, "reflectance_percent": 44}, "interband_ε2": {"0.5 eV": 46, "0.75 eV": 26, "1 eV": 30, "1.25 eV": 26, "1.5 eV": 23, "2 eV": 26, "3 eV": 20, "5 eV": 11}, "colour_CIELAB": {"L*": 77, "a*": 4, "b*": 6, "C*": 7}, "sunlight_absorbed_by_an_opaque_piece_percent": 47, "daylight_through_a_10_nm_film_percent": 24, "width_of_hyperbolic_range_eV": 0.0, "absorption_of_a_small_sphere_in_water_um2_per_um3": {"400 to 700 nm": 12, "700 to 1350 nm": 4.2}, "mean_interband_ε2_from_800_to_2500_nm": 28}, "ground_state": {"method": "r²SCAN", "program": "dft", "energy_above_hull_meV_per_atom": 82, "magnetic_order": "none"}, "notes_on_the_results": {"notes": ["The free electrons' plasma energy is 2.80 eV (3.1 across c and 2.0 along c). The plasmon is given for light polarised across c, where the crystal conducts best. That polarisation's ε₁ first rises through zero at 0.77 eV, but with an ε₂ of 33 that is too damped to count as a plasmon. The lowest zero that is sharp, or has little loss, is the plasmon at 17.38 eV.", "Up to 8 eV, the mean ε₂ of the transitions between bands has a local peak of 22 at 3.1 eV. For light polarised across c, the ε₂ of the transitions between bands is already over 1 at 0.3 eV, the lowest energy that is looked at, so no onset is given. A clear window, in which it stays under 1 just above the plasmon, is looked for only where the plasmon lies under 5 eV.", "At 633 nm, depending on the polarisation, it reflects 58% across c and 52% along c, a contrast of 6 points.", "The absorption of a small sphere of it in water has no strong, clear peak between 0.5 and 5 eV, but rises to 48 μm² per μm³ by 5 eV. The sphere's plasmon needs ε₁ near −3.5 and a small ε₂.", "From 2.00 eV to 2.36 eV, ε₁ is negative for one polarisation and positive for another, and that is the widest of several such stretches. But to count as hyperbolic it has to be larger in size than ε₂ in both, and no such range is 0.05 eV wide. Within that stretch it comes nearest at 2.20 eV, where ε is −1.7 + 20i across c and 2.5 + 18i along c."]}, "run_times": {"this_property": ["r²SCAN single point with independent-particle optics (9 atoms, 539 k-points, 113 bands, k·p interpolation between the k-points): 77 s on 4 vCPUs (AMD EPYC)."]}}